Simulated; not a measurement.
{"formula": "GeO2", "space_group": "Ama2", "property": "refractive index and optical absorption", "method": {"name": "r²SCAN by independent particles, moved to HSE06's gap, without excitons, local fields, phonons or spin–orbit coupling", "program": "dft", "known_error": "In our tests on 54 crystals with direct gaps over 1.2 eV, it missed the refractive index measured below the gap by 3% on average, while Abbe numbers were about a quarter too high, and absorption near the edge was often only half the measured."}, "notes": ["The remaining notes are on the crystal's structure and ground state.", "The gap in r²SCAN is typically 20 to 30% too narrow, by our tests."], "structure": {"cell": {"a": 8.597, "b": 8.957, "c": 5.077}, "sites": [["Ge", "8c", 0.0637, 0.1642, 0], ["O", "4a", 0, 0, 0.1516], ["O", "4b", 0.25, 0.1524, 0.8664], ["O", "8c", 0.0639, 0.3032, 0.2396]], "relaxed_in": "r²SCAN", "starting_structure": "a calculated one from the Alexandria database"}, "values": {"refractive_index_at_long_wavelengths": 1.59, "electronic_permittivity": 2.52, "refractive_index_at_589_nm": 1.6, "refractive_index_at_589_nm_by_polarisation": {"along a": 1.61, "along b": 1.6, "along c": 1.61}, "birefringence_at_long_wavelengths": 0.015, "birefringence_at_589_nm": 0.016, "abbe_number": 50, "onset_of_direct_absorption_at_1_per_μm_eV": 6.11, "onset_above_band_gap_eV": 0.39, "onset_of_direct_absorption_at_10_per_μm_eV": 6.44, "direct_absorption_at_589_nm_per_μm": 0, "efficiency_of_an_ideal_solar_cell_0.5_μm_thick_by_direct_absorption_percent": 0.0}, "measured": ["Measured on GeO2 (P42/mnm): electronic permittivity 4.1 (in the basal plane).", "Measured on GeO2 (P42/mnm): electronic permittivity 4.4 (along c).", "Measured on GeO2 (amorphous): refractive index 1.61 (at 587.1 nm).", "Measured on GeO2 (α-quartz type, P3121): refractive index 1.695 (in the basal plane).", "Measured on GeO2 (α-quartz type, P3121): refractive index 1.735 (along c).", "Measured on GeO2 (amorphous): refractive index 1.607 (at 589 nm).", "Measured on GeO2 (P3221): refractive index 1.695 (single crystal, at 589 nm, in the basal plane, polarizing microscope).", "Measured on GeO2 (P3121): refractive index 1.735 (at 589 nm, along c, polarizing microscope).", "Measured on GeO2 (quartz, P3121): refractive index 1.735.", "Measured on GeO2 (hexagonal, P3121): size of the birefringence 0.04."], "ground_state": {"method": "r²SCAN", "program": "dft", "energy_above_hull_meV_per_atom": 80, "magnetic_order": "none"}, "notes_on_the_results": {"notes": ["Every transition is moved up by 1.23 eV, which makes the least direct gap 5.81 eV, as in HSE06. The band gap in HSE06 is 5.72 eV, and without phonons nothing is absorbed between the two.", "The transition across r²SCAN's least direct gap, at Γ, is weak: its Kane energy 2|p|²/m is 0.23 eV, as a mean over polarisations (0.00 along a, 0.68 along b and 0.00 along c). The first transition at that point whose mean Kane energy is 1 eV or more lies 0.35 eV higher.", "Direct absorption that is under 1 per μm, but can still matter in a thick piece, begins at the least direct gap of 5.81 eV.", "Some polarisation reaches 1 per μm at 6.00 eV, and at 6.22 eV all of them do, a spread of 0.22 eV. By axis, it is first reached at 6.00 eV along a, 6.12 eV along b and 6.22 eV along c.", "Up to 13 eV, the mean ε₂, smoothed, has peaks of 2.2 at 8.0 eV and 3.1 at 11.9 eV.", "The onsets share the error of HSE06's gap. In our tests on crystals other than halides to which it gave 4 to 6 eV, HSE06 missed 14 measured band gaps by 0.4 eV on average, nearly always too narrow, and 28 edges of absorption by as much, either way.", "The remaining notes are on the crystal's structure and ground state.", "The crystal lies 80 meV per atom above another structure of this formula, one from the Materials Project in space group P4_2/mnm."]}, "run_times": {"this_property": ["HSE06 single point (12 atoms, 32 k-points): 14 s on 16 vCPUs (AMD EPYC).", "r²SCAN single point with independent-particle optics, 2 runs (12 atoms, 108 k-points): 15 s (1 k-point for the optics, 25 empty bands) and 2.6 min (41 empty bands) on 4 vCPUs (AMD EPYC).", "Together these used 15 vCPU-minutes."]}}